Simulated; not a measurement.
{"formula": "SnAs", "space_group": "Fm-3m", "property": "surface energy and work function", "of": {"face": "(1 1 1)", "terminations": ["As, with Sn at 1.66 Å beneath it as cut", "Sn, with As at 1.66 Å beneath it as cut"]}, "method": {"name": "r²SCAN on a slab", "program": "dft", "known_error": "In our r²SCAN tests, work functions were 0.2 eV too low on average and up to 0.7 (37 faces of 16 crystals), and five elements' mean surface energies within 21% of measurement; compounds' are untested."}, "notes": ["The surface stress is rough: in our test on one face of a metal, it went from 0.8 to 1.9 N/m with the mesh and the thickness.", "The cut breaks 21.0 Sn–As (2.87 Å) bonds per nm², for the two new faces together.", "The slab's two sides differ, so its energy and stress are their means, and any pair of numbers is in the order of the terminations.", "The slab is bare and stoichiometric. A learned potential (PET-OMat) chose its cut and starting positions, from which r²SCAN relaxed it, with its middle held. A reconstruction may have been missed, and no other thickness was tried.", "The values leave out spin–orbit coupling.", "The remaining notes are on the crystal's structure and ground state.", "A real form can lie above another if it is made at high pressure or temperature. DFT can also misrank two forms, as r²SCAN puts rutile above anatase, and hcp Co above bcc."], "caution": "Some of these results are doubtful; see the notes after them.", "values": {"mean_surface_energy_J_per_m2": 0.3, "work_function_eV": [4.75, 4.49], "mean_tensile_surface_stress_averaged_over_directions_N_per_m": 0.0, "outer_atoms_move_out_from_slab_middle_A": [{"As": 0.23}, {"Sn": 0.04}]}, "structure": {"cell": {"a": 5.75}, "sites": [["Sn", "4a", 0, 0, 0], ["As", "4b", 0.5, 0.5, 0.5]], "relaxed_in": "r²SCAN", "starting_structure": "a calculated one from the Materials Project", "slab": {"atoms": 10, "thickness_A": 16.6, "surface_cell": {"a": 4.07, "b": 4.07, "gamma": 120.0}}}, "ground_state": {"method": "r²SCAN", "program": "dft", "energy_above_hull_meV_per_atom": 29, "magnetic_order": "none"}, "notes_on_the_results": {"notes": ["Relaxing moves Sn atoms by up to 2.4 Å, so the values are of a face that has rearranged, and may no longer end as it was cut.", "The atoms of so soft a crystal can stay where the learned potential left them, with forces under the limit, so the outer atoms' moves are unsure.", "The remaining notes are on the crystal's structure and ground state.", "The crystal lies 29 meV per atom above another structure of this formula, one built by analogy with a form of GeAs, in space group C2/m."]}, "run_times": {"this_property": ["The learned potential PET-OMat, first guess at the structure, which DFT may not use (2 atoms): 7 s on 4 vCPUs (Intel Xeon).", "The learned potential PET-OMat, screening and relaxations of candidate slabs, 3 runs (at most 112 atoms): from 24 s (1 face) to 53 s (7 faces) on 16 vCPUs (AMD EPYC), summing to 1.8 min.", "r²SCAN relaxation in a fixed cell, 3 runs (cell with vacuum): from 6 s (10 atoms, 81 k-points, 4 steps) to 38 s (32 atoms, 35 k-points, 5 steps) on 16 vCPUs (AMD EPYC), summing to 62 s.", "r²SCAN relaxation in a fixed cell (10 atoms, 81 k-points, cell with vacuum, 4 steps): 35 s on 4 vCPUs (Intel Xeon Platinum 8488C).", "r²SCAN single point, 7 runs: from 12 s (2 atoms, 4,508 k-points) to 52 s (4 atoms, 2,240 k-points) on 4 vCPUs, summing to 3.5 min.", "r²SCAN single point (32 atoms, 70 k-points, cell with vacuum): 48 s on 16 vCPUs (AMD EPYC).", "Together these used 76 vCPU-minutes.", "These runs were for 4 cuts of its faces together."]}}